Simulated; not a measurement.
{"formula": "BiTa7O19", "space_group": "P6_322", "property": "Bader charges", "method": {"name": "r²SCAN, with Bader's analysis of the density", "program": "our DFT code", "known_error": "In our tests on over 100 crystals, our DFT code's and VASP's mean charges of an element differed by 0.01 e in the median, and by about 0.3 e at most, in perchlorates, where our DFT code's match a calculation with all the electrons."}, "notes": ["Sites are numbered by element in the order of the structure's list, and are given only where an element's atoms differ by 0.05 e or more.", "A Bader charge is not an oxidation state: in a salt it's usually smaller, and in an alloy it also counts how the atoms share the space.", "Our own script averages the atoms' charges, and gives any maximum of the density on a bond between two like atoms of a non-metal or metalloid to those atoms.", "The values leave out spin–orbit coupling.", "The remaining notes are on the crystal's structure and ground state.", "With spin–orbit coupling a gap in r²SCAN is usually too narrow, so it needn't be nearer the real one than the gap without."], "caution": "The crystal's structure or ground state is in some doubt; see the notes after the results.", "structure": {"cell": {"a": 6.237, "c": 20.11}, "sites": [["Bi", "2c", "1/3", "2/3", 0.25], ["Ta", "2d", "1/3", "2/3", 0.75], ["Ta", "12i", 0.0026, 0.3597, 0.9059], ["O", "4f", "1/3", "2/3", 0.1125], ["O", "4f", "1/3", "2/3", 0.5907], ["O", "6g", 0.3968, 0, 0], ["O", "12i", 0.0024, 0.2459, 0.4036], ["O", "12i", 0.0478, 0.4302, 0.8065]], "relaxed_in": "r²SCAN", "starting_structure": "a calculated one from the Materials Project"}, "values": {"mean_charges_e": {"Bi": 2.09, "Ta": 3.08, "O": -1.24}, "charges_of_unlike_sites_e": {"O1": -1.3, "O2": -1.25, "O3": -1.18, "O4": -1.23, "O5": -1.26}, "mean_basin_volumes_Å3": {"Bi": 18.2, "Ta": 8.9, "O": 13.2}}, "ground_state": {"method": "r²SCAN", "program": "our DFT code", "energy_above_hull_meV_per_atom": 9, "magnetic_order": "none"}, "notes_on_the_results": {"notes": ["The remaining notes are on the crystal's structure and ground state.", "The crystal lies 9 meV per atom above another structure of this formula, a measured one (COD 1561859) in space group P-6c2.", "The ground state's band edges weren't searched for again with spin–orbit coupling, so its gap with that may be too wide.", "Without spin–orbit coupling, a wide gap in r²SCAN of an oxide of Bi is typically within about 10% of the measured edge of absorption."]}, "run_times": {"this_property": ["Our DFT code, r²SCAN single point with Bader charges (54 atoms, 72 k-points): 60 s on 16 vCPUs (AMD EPYC)."]}}